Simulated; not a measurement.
{"formula": "BaAlF5", "space_group": "P2_12_12_1", "property": "pair of antisites", "of": {"defect": "Al and Ba on each other's sites", "ends_as": "another defect, in which an exchanged atom lies far from the site that it was given", "charge": 0}, "method": {"name": "r²SCAN supercell, relaxed in a fixed cell", "program": "dft", "known_error": "It wasn't checked against measurement; in our tests larger cells changed it by up to 0.52 eV, and may change it by more where the two atoms aren't neighbours or leave their sites."}, "notes": ["Two nearby atoms of unlike elements, from among Al and Ba, were exchanged in a supercell of 112 atoms that repeats every 11.3 Å, and all atoms were relaxed in the fixed cell.", "Only the neutral defect was calculated, though in a crystal with a gap a charged one may cost less.", "The remaining notes are on the crystal's structure and ground state.", "The gap of a halide in r²SCAN is typically 25 to 35% too narrow, by our tests."], "caution": "Some of these results are doubtful; see the notes after them.", "values": {"energy_to_exchange_two_nearby_atoms_eV": 4.45}, "structure": {"cell": {"a": 4.873, "b": 5.625, "c": 13.695}, "sites": [["Ba", "4a", 0.2272, 0.1592, 0.3422], ["Al", "4a", 0.1787, 0.1492, 0.0841], ["F", "4a", 0.0269, 0.8444, 0.4988], ["F", "4a", 0.0495, 0.8999, 0.0197], ["F", "4a", 0.1074, 0.6492, 0.3318], ["F", "4a", 0.15, 0.0484, 0.667], ["F", "4a", 0.2008, 0.5954, 0.6483]], "relaxed_in": "r²SCAN", "starting_structure": "a measured one from the Crystallography Open Database"}, "ground_state": {"method": "r²SCAN", "program": "dft", "energy_above_hull_meV_per_atom": 0, "magnetic_order": "none"}, "notes_on_the_results": {"notes": ["The cheapest pair is Al–Ba (3.54 Å), whose exchange takes 4.45 eV.", "The exchanged Ba ends 1.2 Å and the exchanged Al ends 1.1 Å from the site that it was given, so the energy is that of what the swap turns into, and not of a plain pair of antisites. The distances that shorten by 0.4 Å or more, to under 3.6 Å, are 1 Al–F from 2.69 to 1.67 Å, 1 Ba–F from 3.01 to 2.58 Å, 4 Al–F from 2.73 to 1.79 Å, 1 Ba–F from 3.69 to 3.00 Å, 1 Ba–F from 3.85 to 3.20 Å, 1 Ba–F from 4.02 to 3.28 Å and 26 more, which may include new bonds. In all, 1 Al, 1 Ba and 4 F move by 0.7 to 2.6 Å.", "The crystal's gap in r²SCAN is 8.69 eV, and the swap leaves 6.0 electrons in it, about 0.5 eV above the valence band. Its empty levels lie down to about 0.2 eV under the conduction band, and further filled levels lie up to about 0.3 eV above the valence band.", "A learned potential (PET-OMat) gave DFT its first guess. It also pushed the atoms around this pair to look for other minima, and the lowest that it reached in that way led DFT to the form that counts. Also relaxed: Al–Ba (3.54 Å) from its first guess, 0.22 eV higher. Further pairs were relaxed only with that potential, which puts Al–Ba (3.77 Å) and Al–Ba (3.63 Å) higher, though it can misrank them."]}, "run_times": {"this_property": ["The learned potential PET-OMat, relaxations of a supercell with an antisite pair (112 atoms, 3 defect positions): 5.2 min on 16 vCPUs (AMD EPYC).", "r²SCAN relaxation in a fixed cell, 3 runs (112 atoms, 6 k-points): from 39 s (5 steps) to 52 s (6 steps) on 16 vCPUs (AMD EPYC), summing to 2.3 min.", "r²SCAN single point, 5 runs (112 atoms): from 49 s to 71 s (both of those: 6 k-points, spin-polarised) on 16 vCPUs (AMD EPYC), summing to 5.1 min.", "r²SCAN single point, 2 runs (28 atoms): 20 s (24 k-points) and 33 s (64 k-points) on 4 vCPUs (AMD EPYC).", "Together these used 3.4 vCPU-hours.", "Its runs, timed or not, include those on the perfect crystal."]}}